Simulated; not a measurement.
{"formula": "KY2AuTe4", "space_group": "Cmcm", "property": "orbital make-up of the electronic states", "method": {"name": "r²SCAN+rVV10, with Löwdin's projections of the states", "program": "our DFT code", "known_error": "In our tests on 61 crystals, our DFT code and VASP agreed within 0.05 eV on a centre and 1 point on a share nine times in ten, but another choice of orbitals often changes a share by 10 to 60% of itself, and typically moves a centre by 0.1 eV, or by 0.3 for an early metal's d and 0.7 for a metal's p."}, "notes": ["Our DFT code projects the states on free atoms' orbitals, made orthogonal by Löwdin's method, and our own script averages over energy, so counts and shares are approximate.", "A shell's centre is the mean energy of the middle 80% of its filled states, over all its element's atoms, and its marks are the means around their 10% and 90% points. Its count includes its share of the bonds, so a formally empty shell has one too.", "Energies are from the valence-band top, and states are counted down to −12 eV, or −17 for K 3p, Y 4d, Te 5s and Te 5p. A shell may have gaps between its marks, so its centre is a mean and needn't be a level. Weight in a distant band can pull a mark far out, and the centre too.", "The shares of the highest filled and the lowest empty state are means over any states that are degenerate with them. Those within 0.3 eV can differ, since a flatter band nearby can outweigh that state.", "The rest of the states lies in shells that aren't named, such as most elements' outer s, or in no orbital, as between the atoms. Most metals' empty p shells aren't projected on, so their neighbours' counts and shares take in part of that weight.", "The d shell of Y is wide enough to take in part of the neighbours' states, so its weight in the filled states can be too high.", "These states are calculated without spin–orbit coupling, which would split Au 5d and Te 5p.", "The remaining notes are on the crystal's structure and ground state.", "Without spin–orbit coupling, a narrow gap in r²SCAN+rVV10 of a compound of Sb, Te, Hg or Tl can be too wide as well as too narrow.", "With spin–orbit coupling a gap in r²SCAN+rVV10 is usually too narrow, so it needn't be nearer the real one than the gap without."], "values": {"filled_shells": {"K 3p": {"electrons_per_atom": 6.0, "centre_eV": -14.18, "lower_mark_eV": -14.2, "upper_mark_eV": -14.1}, "Y 4d": {"electrons_per_atom": 1.9, "centre_eV": null, "lower_mark_eV": null, "upper_mark_eV": -1.2}, "Au 5d": {"electrons_per_atom": 9.8, "centre_eV": -4.29, "lower_mark_eV": -5.1, "upper_mark_eV": -1.9}, "Te 5s": {"electrons_per_atom": 1.7, "centre_eV": -11.06, "lower_mark_eV": -11.6, "upper_mark_eV": -9.2}, "Te 5p": {"electrons_per_atom": 4.7, "centre_eV": -2.49, "lower_mark_eV": -4.7, "upper_mark_eV": -1.0}}, "shares_within_0.3_eV_of_the_valence_band_top_percent": {"Te 5p": 75, "Au 5d": 15, "Y 4d": 8, "the rest": 3}, "shares_within_0.3_eV_of_the_conduction_band_bottom_percent": {"Y 4d": 79, "Te 5p": 11, "Te 5s": 1, "Au 5d": 1, "the rest": 8}, "shares_of_the_highest_filled_state_percent": {"Te 5p": 77, "Au 5d": 15, "Y 4d": 6, "the rest": 2}, "shares_of_the_lowest_empty_state_percent": {"Y 4d": 79, "Te 5p": 12, "Te 5s": 1, "Au 5d": 1, "the rest": 7}}, "structure": {"cell": {"a": 4.392, "b": 14.817, "c": 15.521}, "sites": [["K", "4c", 0, 0.1283, 0.25], ["Y", "8f", 0, 0.3679, 0.0715], ["Au", "4c", 0, 0.8465, 0.25], ["Te", "4a", 0, 0, 0], ["Te", "4c", 0, 0.4555, 0.25], ["Te", "8f", 0, 0.2701, 0.6087]], "relaxed_in": "r²SCAN+rVV10", "starting_structure": "a calculated one from the Alexandria database"}, "ground_state": {"method": "r²SCAN+rVV10", "program": "our DFT code", "energy_above_hull_meV_per_atom": 43, "magnetic_order": "none"}, "notes_on_the_results": {"notes": ["Part of Y 4d lies far down, among the s bands, which pull its lower mark down to −9.1 eV, and can pull its centre too, which comes out at −3.01 eV, so neither is given as a value.", "The highest energy at which K 3p holds most of the states is −14.11 eV, and the next band begins 2.10 eV above that."]}, "run_times": {"this_property": ["Our DFT code, r²SCAN+rVV10 single point with density of states (16 atoms, 147 k-points, 676-point k-mesh for the density of states): 88 s on 16 vCPUs (Intel Xeon)."]}}